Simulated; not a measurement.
{"formula": "K7O2Br3", "space_group": "I4/mmm", "property": "electric field gradients and quadrupole couplings", "method": {"name": "r²SCAN+rVV10", "program": "dft", "known_error": "In our tests on 74 crystals, 83 quadrupole couplings of various elements lay typically 10% from the measured ones, and within 25% four times in five, though small ones can be far off."}, "notes": ["The gradients are for atoms at rest. Vzz is the tensor's principal value of largest size. A coupling is the size of eQVzz/h, for the isotope's tabulated quadrupole moment Q (Stone, IAEA, INDC(NDS)-0833, 2021). A site's number counts its element's sites in the structure's order.", "The remaining notes are on the crystal's structure and ground state.", "The gap in r²SCAN+rVV10 is typically 20 to 30% too narrow, by our tests."], "structure": {"cell": {"a": 5.123, "c": 26.571}, "sites": [["K", "2a", 0, 0, 0], ["K", "4e", 0, 0, 0.1926], ["K", "8g", 0, 0.5, 0.0956], ["O", "4e", 0, 0, 0.0979], ["Br", "2b", 0, 0, 0.5], ["Br", "4e", 0, 0, 0.3166]], "relaxed_in": "r²SCAN+rVV10", "starting_structure": "a calculated one, made by putting other elements into a structure from the Materials Project or the Crystallography Open Database and relaxing it with the learned potential PET-OMat"}, "values": {"sites": {"K1": {"Vzz_1e21_V_per_m2": -9.25, "asymmetry": 0.0, "isotope": "39K", "quadrupole_coupling_size_MHz": 13.5, "highest_NQR_line_MHz": 6.75}, "K2": {"Vzz_1e21_V_per_m2": -5.35, "asymmetry": 0.0, "isotope": "39K", "quadrupole_coupling_size_MHz": 7.8, "highest_NQR_line_MHz": 3.9}, "K3": {"Vzz_1e21_V_per_m2": -9.52, "asymmetry": 0.05, "isotope": "39K", "quadrupole_coupling_size_MHz": 13.9, "highest_NQR_line_MHz": 6.94}, "O": {"Vzz_1e21_V_per_m2": 0.63, "asymmetry": 0.0, "isotope": "17O", "quadrupole_coupling_size_MHz": 0.388, "highest_NQR_line_MHz": 0.116}, "Br1": {"Vzz_1e21_V_per_m2": -1.31, "asymmetry": 0.0, "Vzz_axis": "along c", "isotope": "79Br", "quadrupole_coupling_size_MHz": 9.78, "highest_NQR_line_MHz": 4.89}, "Br2": {"Vzz_1e21_V_per_m2": -1.55, "asymmetry": 0.0, "Vzz_axis": "along c (towards a neighbouring K)", "isotope": "79Br", "quadrupole_coupling_size_MHz": 11.6, "highest_NQR_line_MHz": 5.78}}}, "ground_state": {"method": "r²SCAN+rVV10", "program": "dft", "energy_above_hull_meV_per_atom": 1, "magnetic_order": "none"}, "notes_on_the_results": {"notes": ["By Löwdin's projections, Br1's p orbital along the axis of Vzz holds 1.92 electrons, and the two across it 1.91 each on average; Br2's p orbital along the axis of Vzz holds 1.92 electrons, and the two across it 1.92 each on average. These counts move charge from anions to cations, so they compare only between sites with like neighbours, and to about 0.03 electron. In our tests an imbalance of under 0.2 electron followed the gradient poorly."]}, "run_times": {"this_property": ["r²SCAN+rVV10 single point with electric field gradients (12 atoms, 100 k-points): 9 s on 4 vCPUs (AMD EPYC).", "r²SCAN+rVV10 single point (12 atoms, 100 k-points): 11 s on 4 vCPUs (AMD EPYC).", "Together these used 80 vCPU-seconds."]}}